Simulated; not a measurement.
{"formula": "InSn", "space_group": "P2_1/m", "property": "orbital make-up of the electronic states", "method": {"name": "r²SCAN, with Löwdin's projections of the states", "program": "our DFT code", "known_error": "In our tests on 61 crystals, our DFT code and VASP agreed within 0.05 eV on a centre and 1 point on a share nine times in ten, but another choice of orbitals often changes a share by 10 to 60% of itself, and typically moves a centre by 0.1 eV, or by 0.3 for an early metal's d and 0.7 for a metal's p."}, "notes": ["Our DFT code projects the states on free atoms' orbitals, made orthogonal by Löwdin's method, and our own script averages over energy, so counts and shares are approximate.", "A shell's centre is the mean energy of the middle 80% of its filled states, over all its element's atoms, and its marks are the means around their 10% and 90% points. Its count includes its share of the bonds, so a formally empty shell has one too.", "Energies are from the Fermi level, and states are counted down to −17 eV. A shell may have gaps between its marks, so its centre is a mean and needn't be a level. Weight in a distant band can pull a mark far out, and the centre too.", "Densities of states are of both spins, and are converged to about 5%, except beside narrow peaks and in dips. Those at the Fermi level are averaged over about 0.1 eV, so beside a steep edge they take in its tail.", "The rest of the states lies in shells that aren't named, such as most elements' outer s, or in no orbital, as between the atoms.", "These states are calculated without spin–orbit coupling, which would split In 5p and Sn 5p.", "The remaining notes are on the crystal's structure and ground state.", "r²SCAN puts grey tin, the reference for Sn, about 0.1 eV per atom too far below white tin, the metal (against the real difference in Mehl et al., arXiv:2010.07168). So a metal's formation energy can be about 0.1 eV too high for each Sn atom, as our fit to measured intermetallics also finds, with a wide scatter. That changes its energy above the hull only where elemental Sn is a competing phase."], "caution": "The crystal's structure or ground state is in some doubt; see the notes after the results.", "structure": {"cell": {"a": 3.031, "b": 5.525, "c": 6.491, "beta": 90.29}, "sites": [["In", "2e", 0.5013, 0.25, 0.3787], ["Sn", "2e", 0.4991, 0.25, 0.8778]], "relaxed_in": "r²SCAN", "starting_structure": "a calculated one from the Alexandria database"}, "values": {"filled_shells": {"In 5s": {"electrons_per_atom": 1.3, "centre_eV": -4.87, "lower_mark_eV": -8.4, "upper_mark_eV": -1.4}, "In 5p": {"electrons_per_atom": 1.8, "centre_eV": -3.42, "lower_mark_eV": -8.6, "upper_mark_eV": -0.5}, "Sn 5s": {"electrons_per_atom": 1.5, "centre_eV": -6.78, "lower_mark_eV": -9.8, "upper_mark_eV": -2.3}, "Sn 5p": {"electrons_per_atom": 2.4, "centre_eV": -3.0, "lower_mark_eV": -7.7, "upper_mark_eV": -0.5}}, "states_at_the_fermi_level_per_eV_per_atom": 0.48, "mean_states_per_eV_per_atom_in_ranges_from_the_fermi_level": {"−1.5 to 0 eV": 0.52, "−0.3 to 0 eV": 0.47, "0 to 0.3 eV": 0.46, "0 to 1.5 eV": 0.45}, "shares_at_the_fermi_level_percent": {"Sn 5p": 44, "In 5p": 40, "In 5s": 8, "Sn 5s": 6, "the rest": 2}, "states_at_the_fermi_level_per_eV_per_atom_of_its_element": {"In 5s": 0.075, "In 5p": 0.38, "Sn 5s": 0.062, "Sn 5p": 0.42}}, "ground_state": {"method": "r²SCAN", "program": "our DFT code", "energy_above_hull_meV_per_atom": 76, "magnetic_order": "none"}, "notes_on_the_results": {"notes": ["Within 1.5 eV of the Fermi level the density of states, per eV and atom and averaged over about 0.1 eV, is highest (0.60) at −0.80 eV. Within 1.5 eV of the Fermi level it is lowest (0.42) at +1.35 eV.", "The remaining notes are on the crystal's structure and ground state.", "The crystal's relaxation moved far from the starting structure.", "The crystal's structure is within 0.1 Å of space group Pmma."]}, "run_times": {"this_property": ["Our DFT code, r²SCAN single point with density of states (4 atoms, 504 k-points, 2,640-point k-mesh for the density of states): 16 s on 16 vCPUs (AMD EPYC)."]}}